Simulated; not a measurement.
{"formula": "VMoB3", "space_group": "Cmcm", "property": "plasma frequency and Fermi velocity", "method": {"name": "r²SCAN", "program": "The DFT code and BoltzTraP2 26.3.1", "known_error": "In our tests on 28 metals, its plasma frequencies missed the measured ones by 13% in the median and were mostly too high, most of all in the magnets Fe and FeSn, at 1.7 and 2.6 times the measured."}, "notes": ["BoltzTraP2 interpolated the bands from 2645 irreducible k-points. The sums over the Fermi surface are at 300 K, without spin–orbit coupling. The plasma frequency is Drude's, unscreened. All electrons are taken to have one mean free path λ, which isn't calculated. Correlations that make electrons heavier are left out."], "values": {"plasma_frequency_eV": 5.15, "rms_fermi_velocity_1e5_m_per_s": 4.86, "resistivity_times_mean_free_path_1e-16_ohm_m2": 9.54, "lowest_plasma_frequency_eV": 4.11, "highest_plasma_frequency_eV": 5.8, "resistivity_times_mean_free_path_along_best_axis_1e-16_ohm_m2": 7.63, "resistivity_times_mean_free_path_along_worst_axis_1e-16_ohm_m2": 13.9}, "structure": {"cell": {"a": 3.08, "b": 18.91, "c": 3.025}, "sites": [["V", "4c", 0, 0.0689, 0.25], ["Mo", "4c", 0, 0.7983, 0.25], ["B", "4c", 0, 0.3867, 0.25], ["B", "4c", 0, 0.4778, 0.25], ["B", "4c", 0, 0.663, 0.25]], "relaxed_in": "r²SCAN", "starting_structure": "a calculated one, made by putting other elements into a structure from the Materials Project or the Crystallography Open Database and relaxing it with the learned potential PET-OMat"}, "ground_state": {"method": "r²SCAN", "program": "dft", "energy_above_hull_meV_per_atom": 16, "magnetic_order": "none"}, "notes_on_the_results": {"notes": ["The plasma frequency is 5.80 eV along c, 5.40 along a and 4.11 along b, with a root mean square of 5.15. On their own k-mesh, these sums have 0.38 states per eV and atom at the Fermi level.", "The resistivity times λ is 7.63 × 10⁻¹⁶ Ω m² along c, 8.95 along a and 13.9 along b, with a harmonic mean of 9.54."]}, "run_times": {"this_property": ["r²SCAN single point with band energies, 8 runs (10 atoms, 640 k-points): from 7 s (bands at 154 k-points) to 12 s (bands at 1,323 k-points) on 16 vCPUs (AMD EPYC), summing to 75 s.", "BoltzTraP2, band interpolation and Boltzmann transport, 4 runs (10 atoms, 7 bands): from 5 s (154 irreducible k-points) to 48 s (2,645 irreducible k-points) on 4 vCPUs (AMD EPYC), summing to 67 s.", "Together these used 24 vCPU-minutes."]}}